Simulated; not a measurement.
{"formula": "Ag8SnSe6", "space_group": "Pmn2_1", "property": "relaxed structure and ground state", "method": {"name": "PBE0", "program": "dft", "in_general": "The crystal is relaxed with density functional theory in a plane-wave PAW code, using PBE0, a hybrid functional with a quarter of exact exchange, with spin. DFT starts from a learned potential's guess (PET-MAD or PET-OMat) where that lies near the starting structure, and from the starting structure too where the guess goes far. A few collinear magnetic orders are tried wherever a moment survives, and the relaxation keeps the starting symmetry unless such an order lowers it. All this is at 0 K, for perfectly ordered crystals, without zero-point energy, spin–orbit coupling, a Hubbard U or long-range dispersion forces. Here r²SCAN relaxes each crystal first and searches its magnetic orders. PBE0 then relaxes it again on a coarser k-mesh, and its energy is corrected to the usual mesh by the change that r²SCAN shows between the two. In HSE06, where we tested it, that leaves an error of about 2 meV per atom in an insulator, and up to 20 in a metal. Where both functionals give a crystal no moments and a gap of over 0.15 eV, and r²SCAN shows that the coarser mesh displaces its structure, that is corrected in the same way.", "caveats": ["PBE0 is meant for wide gaps. In our tests, those that it put under 5 eV were 0.5 eV too wide on average, though ZnO's and AgCl's were a little too narrow."]}, "structure": {"cell": {"a": 8.047, "b": 7.915, "c": 11.127}, "sites": [["Ag", "2a", 0, 0.1136, 0], ["Ag", "2a", 0, 0.219, 0.4381], ["Ag", "4b", 0.1992, 0.661, 0.1134], ["Ag", "4b", 0.2066, 0.6047, 0.8196], ["Ag", "4b", 0.201, 0.0319, 0.2279], ["Sn", "2a", 0, 0.7458, 0.4761], ["Se", "2a", 0, 0.2962, 0.209], ["Se", "2a", 0, 0.4913, 0.6126], ["Se", "2a", 0, 0.7825, 0.9554], ["Se", "2a", 0, 0.9989, 0.612], ["Se", "4b", 0.24, 0.255, 0.851]], "relaxed_in": "PBE0", "starting_structure": "a measured one from the Crystallography Open Database", "before_relaxation": {"space_group": "Pmn2_1", "cell": {"a": 7.917, "b": 7.822, "c": 11.045}, "sites": [["Ag", "2a", 0, 0.1106, 0], ["Ag", "2a", 0, 0.2229, 0.4368], ["Ag", "4b", 0.1839, 0.6562, 0.1106], ["Ag", "4b", 0.2044, 0.6023, 0.8099], ["Ag", "4b", 0.2058, 0.0287, 0.2284], ["Sn", "2a", 0, 0.7501, 0.4726], ["Se", "2a", 0, 0.303, 0.1999], ["Se", "2a", 0, 0.497, 0.6628], ["Se", "2a", 0, 0.784, 0.9569], ["Se", "2a", 0, 0.992, 0.6109], ["Se", "4b", 0.2387, 0.2485, 0.8506]]}}, "values": {"volume_Å3_per_atom": 23.62, "density_g_per_cm3": 6.82, "formation_energy_eV_per_atom": -0.264, "band_gap_eV": 1.34, "least_direct_gap_eV": 1.34, "magnetic_order": "none"}, "measured": ["The calculation began from the structure of COD 1509989 (Gulay et al., Journal of Alloys and Compounds, 2002, doi:10.1016/S0925-8388(01)01970-3)."], "notes_on_the_results": {"notes": ["Relaxed Ag₈SnSe₆: space group Pmn2_1, 30 atoms in the primitive cell, 23.62 Å³ per atom, 6.82 g/cm³", "Neighbours: Ag1 has 4 Se (1 at 2.67, 1 at 2.74 and 2 at 2.78 Å) and 2 Ag at 3.08 Å [AgSe₄, with angles of 88, 107 and 133°]. Ag2 has 3 Se (1 at 2.60, 1 at 2.62 and 1 at 2.90 Å) and 6 Ag (2 at 3.04, 2 at 3.21 and 2 at 3.25 Å). Ag3 has 4 Se (3 at 2.57 to 2.77 and 1 at 3.47 Å) and 5 Ag at 3.20 to 3.30 Å [1 more Se at 3.62 Å]. Ag4 has 4 Se at 2.65 to 2.98 Å and 5 Ag at 3.04 to 3.33 Å. Ag5 has 3 Se (1 at 2.65, 1 at 2.69 and 1 at 2.74 Å) and 5 Ag at 3.08 to 3.24 Å. Sn has 4 Se (3 at 2.51 and 1 at 2.52 Å) [SnSe₄ tetrahedron, angles 106 to 113°]. Se1 has 8 Ag (6 at 2.62 to 2.77 and 2 at 3.47 Å). Se2 has 1 Sn at 2.52 Å and 5 Ag (2 at 2.70, 1 at 2.90 and 2 at 2.98 Å). Se3 has 5 Ag (2 at 2.57, 2 at 2.65 and 1 at 2.67 Å). Se4 has 1 Sn at 2.51 Å and 3 Ag (1 at 2.60 and 2 at 2.74 Å). Se5 has 1 Sn at 2.51 Å and 4 Ag at 2.69 to 2.80 Å. The shortest Ag–Sn distance is 3.77 Å.", "DFT ends in this structure both from the starting structure and from a learned potential's guess. Those two relaxations were in r²SCAN, from whose result PBE0 went on.", "Formation energy: −0.264 eV per atom, from fcc Ag (space group Fm-3m), grey Sn (space group Fd-3m) and trigonal Se (space group P3_121).", "Magnetism: no moments. No lower state with moments came from a search in r²SCAN, or from a start with high spins in PBE0.", "r²SCAN had relaxed the crystal to 23.23 Å³ per atom.", "Band gap (PBE0): 1.34 eV, direct, at Γ. On this structure r²SCAN's gap is 0.28 eV, and direct. PBE0 is meant for wide gaps. In our tests, those that it put under 5 eV were 0.5 eV too wide on average, though ZnO's and AgCl's were a little too narrow."]}, "run_times": {"this_calculation": ["The learned potential PET-MAD, first guess at the structure, which DFT may not use (30 atoms): 13 s on 4 vCPUs (AMD EPYC).", "r²SCAN single point, 7 runs (30 atoms): from 26 s (64 k-points) to 93 s (24 k-points, spin-polarised, light settings) on 16 vCPUs, summing to 5.8 min.", "r²SCAN single point, 2 runs (30 atoms): 20 s (8 k-points) and 57 s (24 k-points, light settings) on 4 vCPUs (AMD EPYC).", "r²SCAN relaxation, 2 runs (30 atoms, 7 steps): 36 s (24 k-points) and 47 s (36 k-points) on 16 vCPUs (AMD EPYC).", "PBE0 single point, 3 runs (30 atoms): from 57 s (18 k-points) to 93 s (8 k-points, spin-polarised) on 32 vCPUs (AMD EPYC), summing to 3.5 min.", "PBE0 single point, 2 runs (30 atoms, 8 k-points): 3.6 min and 8.8 min (spin-polarised) on 32 vCPUs.", "PBEsol+U single point (30 atoms, 4 k-points, spin-polarised): 29 s on 4 vCPUs (AMD EPYC).", "PBE0 relaxation (30 atoms, 8 k-points, 6 steps): 3.2 min on 32 vCPUs (Intel Xeon).", "r²SCAN single point with band energies, 2 runs (30 atoms, 36 k-points): 25 s (bands at 4 k-points) and 75 s (bands at 72 k-points) on 16 vCPUs.", "Together these used 13 vCPU-hours."]}}